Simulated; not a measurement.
{"formula": "La3Pd8Zn3", "space_group": "C2/m", "property": "orbital make-up of the electronic states", "method": {"name": "r²SCAN, with Löwdin's projections of the states", "program": "our DFT code", "known_error": "In our tests on 61 crystals, our DFT code and VASP agreed within 0.05 eV on a centre and 1 point on a share nine times in ten, but another choice of orbitals often changes a share by 10 to 60% of itself, and typically moves a centre by 0.1 eV, or by 0.3 for an early metal's d and 0.7 for a metal's p."}, "notes": ["Our DFT code projects the states on free atoms' orbitals, made orthogonal by Löwdin's method, and our own script averages over energy, so counts and shares are approximate.", "A shell's centre is the mean energy of the middle 80% of its filled states, over all its element's atoms, and its marks are the means around their 10% and 90% points. Its count includes its share of the bonds, so a formally empty shell has one too.", "In our tests against measurement (in arXiv:1505.05245 and arXiv:2007.11150), r²SCAN put the d states of Zn and Cd 1.6 to 3.2 eV too high.", "Energies are from the Fermi level, and states are counted down to −12 eV, or −17 for La 5d and Zn 3d. A shell may have gaps between its marks, so its centre is a mean and needn't be a level. Weight in a distant band can pull a mark far out, and the centre too.", "Densities of states are of both spins, and are converged to about 5%, except beside narrow peaks and in dips. Those at the Fermi level are averaged over about 0.1 eV, so beside a steep edge they take in its tail.", "The d shell of La is wide enough to take in part of the neighbours' states, so its weight in the filled states and at the Fermi level can be too high.", "The f shell of La is empty in the free atom, so its count is mixed in from other states, and its weight in the filled states and at the Fermi level depends much on the projection."], "caution": "Some of these results are doubtful; see the notes after them.", "values": {"filled_shells": {"La 5d": {"electrons_per_atom": 2.1, "centre_eV": -2.71, "lower_mark_eV": -5.1, "upper_mark_eV": -0.4}, "La 4f": {"electrons_per_atom": 0.2, "centre_eV": -2.29, "lower_mark_eV": -4.2, "upper_mark_eV": -0.3}, "Pd 4d": {"electrons_per_atom": 9.4, "centre_eV": -2.99, "lower_mark_eV": -4.4, "upper_mark_eV": -1.6}, "Zn 3d": {"electrons_per_atom": 10.0, "centre_eV": -7.22, "lower_mark_eV": -7.4, "upper_mark_eV": -6.8}}, "states_at_the_fermi_level_per_eV_per_atom": 0.51, "mean_states_per_eV_per_atom_in_ranges_from_the_fermi_level": {"−1.5 to 0 eV": 0.48, "−0.3 to 0 eV": 0.48, "0 to 0.3 eV": 0.45, "0 to 1.5 eV": 0.53}, "shares_at_the_fermi_level_percent": {"La 5d": 32, "Pd 4d": 23, "La 4f": 4, "the rest": 41}, "states_at_the_fermi_level_per_eV_per_atom_of_its_element": {"La 5d": 0.76, "La 4f": 0.087, "Pd 4d": 0.21, "Zn 3d": 0.012}}, "structure": {"cell": {"a": 15.867, "b": 4.432, "c": 9.099, "beta": 123.45}, "sites": [["La", "2a", 0, 0, 0], ["La", "4i", 0.3018, 0, 0.327], ["Pd", "4i", 0.1204, 0, 0.3975], ["Pd", "4i", 0.1259, 0, 0.8401], ["Pd", "4i", 0.3404, 0, 0.7293], ["Pd", "4i", 0.4958, 0, 0.3176], ["Zn", "2c", 0, 0, 0.5], ["Zn", "4i", 0.3243, 0, 0.9912]], "relaxed_in": "r²SCAN", "starting_structure": "a calculated one from the Alexandria database"}, "ground_state": {"method": "r²SCAN", "program": "our DFT code", "energy_above_hull_meV_per_atom": 45, "magnetic_order": "none"}, "notes_on_the_results": {"notes": ["Within 1.5 eV of the Fermi level the density of states, per eV and atom and averaged over about 0.1 eV, is highest (0.93) at −1.45 eV. Within 1.5 eV of the Fermi level it is lowest (0.29) at −0.70 eV.", "The rest of the states lies in shells that aren't named, such as most elements' outer s, or in no orbital, as between the atoms. At the Fermi level it is so large that the named shells are a poor description. Most metals' empty p shells aren't projected on, so their neighbours' counts and shares take in part of that weight."]}, "run_times": {"this_property": ["Our DFT code, r²SCAN single point with density of states (14 atoms, 9×9×9 k-mesh, 17×17×17 k-mesh for the density of states): 6.5 min on 16 vCPUs (Intel Xeon)."]}}